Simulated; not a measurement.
{"formula": "Tl2YNpCl8", "space_group": "P2/m", "property": "Bader charges", "method": {"name": "r²SCAN+U (U = 1 eV on Np), with Bader's analysis of the density", "program": "our DFT code", "known_error": "In our tests on over 100 crystals, our DFT code's and VASP's mean charges of an element differed by 0.01 e in the median, and by about 0.3 e at most, in perchlorates, where our DFT code's match a calculation with all the electrons."}, "notes": ["A Bader charge is not an oxidation state: in a salt it's usually smaller, and in an alloy it also counts how the atoms share the space.", "Our own script averages the atoms' charges, and gives any maximum of the density on a bond between two like atoms of a non-metal or metalloid to those atoms.", "The values leave out spin–orbit coupling.", "The remaining notes are on the crystal's structure and ground state.", "The ground state's moments on neptunium are the spins alone, without the orbital moments that spin–orbit coupling brings. The real moments on neptunium, and their order, may be quite different, or they may vanish.", "With spin–orbit coupling a gap in r²SCAN+U is usually too narrow, so it needn't be nearer the real one than the gap without.", "r²SCAN+U can choose the wrong magnetic order, or give one to a crystal that really has none."], "caution": "The crystal's structure or ground state is in some doubt; see the notes after the results.", "structure": {"cell": {"a": 6.423, "b": 8.404, "c": 7.516, "beta": 90.63}, "sites": [["Tl", "2i", 0, 0.2431, 0], ["Y", "1g", 0.5, 0, 0.5], ["Np", "1h", 0.5, 0.5, 0.5], ["Cl", "2m", 0.2877, 0, 0.2061], ["Cl", "2n", 0.2704, 0.5, 0.1958], ["Cl", "4o", 0.2673, 0.2415, 0.6253]], "relaxed_in": "r²SCAN+U (U = 1 eV on Np)", "starting_structure": "a calculated one from the Alexandria database"}, "values": {"mean_charges_e": {"Tl": 0.78, "Y": 2.19, "Np": 2.12, "Cl": -0.74}, "mean_basin_volumes_Å3": {"Tl": 33.1, "Y": 14.2, "Np": 21.7, "Cl": 35.6}}, "ground_state": {"method": "r²SCAN+U", "program": "our DFT code", "energy_above_hull_meV_per_atom": 83, "magnetic_order": "ferromagnetic", "kind_of_order_is_decided_in_this_method": false}, "notes_on_the_results": {"notes": ["The basins leave out 5% of the cell, where the density is under 0.001 electrons per bohr³.", "The remaining notes are on the crystal's structure and ground state.", "The magnetic order is undecided, since the lowest states are too close to rank with confidence."]}, "run_times": {"this_property": ["Our DFT code, r²SCAN+U single point with Bader charges (12 atoms, 120 k-points, spin-polarised): 52 s on 16 vCPUs (Intel Xeon)."]}}